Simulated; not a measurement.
{"formula": "CuGa2AsS2", "space_group": "I-4m2", "property": "point defect", "of": {"defect": "As vacancy"}, "method": {"name": "HSE06 supercell at one k-point, with the atoms held where r²SCAN left them after a search in PBEsol, and corrected for its size", "program": "VASP 6.6.1, with our DFT code for the band gap and the permittivities, our DFT code for the step to the valence-band top, and pydefect 0.10.1 for the correction", "known_error": "Seven anion vacancies' levels were 0.5 eV from measured ones on average. Any check of this hybrid's levels against measurement, here or in the notes, used r²SCAN's step from the supercell's highest filled level to the valence-band top. None was repeated with the hybrid's own step, which is used here. That step is calculated in our DFT code, and is taken to be the same in VASP."}, "notes": ["Charges from +3 to −3 were calculated, in a supercell of 54 atoms whose images lie 11.5 Å apart. There, at one mean-value k-point, away from Γ, VASP relaxed 18 defect structures with PBEsol, and then, with r²SCAN, the best at each charge that the defect held. A relaxation stops, often at its first step in the second functional, once it is predicted to gain under 4 meV more in the first or 8 meV in the second, and that gain is counted. One that runs out of steps may have up to 50 meV left. The size correction (after Kumagai and Oba) uses a static permittivity of 9.9 to 11.4 by axis, from our DFT code's perturbation theory with r²SCAN. That functional gives this crystal a direct gap of only 0.40 eV, so the permittivity is a rough one, from a coarse k-mesh that avoids the points of high symmetry.", "The remaining notes are on the crystal's structure and ground state.", "r²SCAN puts Cu's and Ag's filled d levels too high, so such a compound's gap is typically 0.6 to 1.1 eV too narrow, and can close."], "structure": {"cell": {"a": 3.841, "c": 16.24}, "sites": [["Cu", "2a", 0, 0, 0], ["Ga", "4e", 0, 0, 0.3393], ["As", "2c", 0, 0.5, 0.25], ["S", "4f", 0, 0.5, 0.5782]], "relaxed_in": "r²SCAN", "starting_structure": "a calculated one, made by putting other elements into a structure from the Materials Project or the Crystallography Open Database and relaxing it with the learned potential PET-OMat"}, "values": {"host_band_gap_eV": 1.16, "stable_charges": [1, -1], "transition_levels": [{"charges": "+1/-1", "above_valence_band_eV": 0.37, "below_conduction_band_eV": 0.79}]}, "ground_state": {"method": "r²SCAN", "program": "our DFT code", "energy_above_hull_meV_per_atom": 39, "magnetic_order": "none"}, "notes_on_the_results": {"notes": ["VASP then ran HSE06 on three of the defect's structures and on the perfect cell, with the atoms held. Those are the states that were stable in r²SCAN or might become so, and the hybrid hasn't tested any other charge. The valence-band top is the perfect cell's highest level, moved by HSE06's own step from its k-point to the true top, and the gap of 1.2 eV is HSE06's by our DFT code. The step from the perfect cell's highest filled level to the valence-band top is 0.13 eV, by two HSE06 runs in our DFT code on r²SCAN's structures: the perfect supercell at its one k-point, and the crystal's own cell on a k-mesh. Having only one k-point shifts that level, usually downwards through the exact exchange, and counting the step from it cancels that error.", "As the Fermi level rises through the gap, the defect's charge goes from +1 to −1. (+1/−1) lies 0.37 eV above the valence-band top and 0.79 eV below the conduction-band bottom. It takes more than one electron at once (negative U), and there the charge 0 lies 0.30 eV higher by a hydrogen-like estimate.", "Counting from the valence-band top, the study from r²SCAN's energies, in the same gap, has (+1/−1) at 0.33 eV.", "At a charge of +1, its 4 nearest Ga (at first 2.41 Å away) move by up to 0.5 Å outwards and 0.4 Å inwards. At a charge of −1, its 4 nearest Ga (at first 2.41 Å away) move about 0.35 Å inwards."]}, "run_times": {"this_property": ["Our DFT code, r²SCAN single point (6 atoms, 72 k-points): 6 s on 4 vCPUs (AMD EPYC).", "Our DFT code, HSE06 single point (6 atoms, 147 k-points): 26 s on 16 vCPUs (AMD EPYC).", "Our DFT code, r²SCAN single point with band energies (6 atoms, 144 k-points, bands at 4 k-points): 7 s on 4 vCPUs (AMD EPYC).", "Our DFT code, r²SCAN DFPT permittivity and Born charges with their ground state (6 atoms, 64 k-points): 2.8 min on 4 vCPUs (AMD EPYC).", "Our DFT code, r²SCAN DFPT Γ-point phonons with their ground state (6 atoms, 64 k-points): 12 min on 4 vCPUs (AMD EPYC).", "pydefect, finite-size charge corrections, 22 runs: 2 to 4 s each on 4 vCPUs (AMD EPYC), summing to 52 s.", "Our DFT code, HSE06 single point of the perfect supercell for the step to the valence-band top (54 atoms, 1 k-point): 12 s on 16 vCPUs (Intel Xeon).", "Our DFT code, HSE06 single point with band edges for the step to the valence-band top (6 atoms, 147 k-points): 10 s on 16 vCPUs (Intel Xeon).", "Its runs, timed or not, include those on the perfect crystal, and the semilocal search for the defect's structures."]}}